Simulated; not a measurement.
{"material": "amorphous SiO₂/largely crystalline HfO₂ with an oxide layer of 50% Pb and 50% Ti", "family": "dipole layers between amorphous silica and largely crystalline hafnia", "design": {"dopant": "Ti", "codopant": "Pb", "share": 50}, "added_cations_1e14_per_cm2": {"Pb": 3.63, "Ti": 3.63}, "method": "Learned potentials made this structure. NEP89 quenched the two films, and PET-MAD relaxed them, and then, with every mass set to 25 u, melted the middle of the stack at 5000 K, held it at 3200 K for 4.5 ps, cooled it to 1400 K in 9 ps and then to 100 K, and relaxed it. r²SCAN at 500 eV (PAW, Γ point, dipole correction) then relaxed it for up to 12 steps, towards 0.12 eV/Å. Atoms tagged 0 stayed where the potentials put them, and those tagged 2 moved as one body. The undoped stacks' and crystalline oxides' values were calculated beforehand in the DFT code, with the same PAW files. A threshold shift is the vacuum step of a blank, which is the same stack with a layer of HfO₂, less this stack's.", "check_against_measurements": "This method missed its check: for six elements, differences between mean shifts were 0.32 V off, where 0.25 was allowed and predicting no change gives 0.44. That supports a large change's direction, and not its size. The other quantities are unchecked. No measured shift was compared for Pb. Measured with Ti alone, in other stacks: about +0.25 V for 1 nm of its oxide (Maeng et al., Applied Physics Letters 96, 082905, 2010).", "limits": "There is no silicon channel, gate metal or fixed charge, and the layer was put at the interface by hand. The potentials have no explicit long-range electrostatics. PET-MAD's energies favour large dipoles more than r²SCAN's do, so it probably exaggerates differences between layers. The slab's free faces can set its gap. The melt's height is fixed by an assumed volume for each oxide, which the added thickness mostly repeats.", "note": "This is one small glass. Its step scatters from glass to glass by 0.6 to 1.2 V, depending on the layer, so only the mean of many is a prediction. A state's shares are as the DFT code divides it among the atoms, and another division would give other shares.", "zero_of_the_shifts": "The blank only adds HfO₂ to HfO₂, which should shift nothing, yet its vacuum step lies 0.26 ± 0.05 V from that of the stack with no layer, for an unknown cause. So the zero of these shifts is unsure by about that much, and those from the blank were mostly more negative than the measured ones.", "threshold_shift_of_all_cells_V": {"mean": -0.456, "standard_error": 0.061, "cells": 127, "mean_from_the_stack_with_no_layer": -0.196}, "r2SCAN": {"vacuum_step_hafnia_less_silica_eV": -1.134, "slab_gap_eV": 3.535, "highest_filled_state_shares": {"O": 0.95, "Si": 0.0, "Hf": 0.05, "Ti": 0.0, "Pb": 0.0}, "lowest_empty_state_shares": {"O": 0.35, "Si": 0.01, "Hf": 0.06, "Ti": 0.23, "Pb": 0.35}, "threshold_shift_V": -0.416, "largest_force_left_eV_per_angstrom": 0.11, "dopants": {"Pb": {"effective_coordination_number": 3.46, "oxygen_bond_angstrom": 2.37, "share_of_its_oxygens_on_Si": 0.2, "share_of_its_oxygens_on_Hf": 0.67}, "Ti": {"effective_coordination_number": 4.1, "oxygen_bond_angstrom": 1.846, "share_of_its_oxygens_on_Si": 0.19, "share_of_its_oxygens_on_Hf": 0.69}}, "Si_O_Si_bridges": 46, "oxygens_on_one_Si": 5, "O_O_bonds": 0}, "structure_from_the_learned_potentials": {"cell_angstrom": [10.5, 10.5, 30.0], "elements": "O O Si O O O O O O O Si O O O Si Si O O Si Si O O Si Si O O Si O Si Si O Si Si Si Si Si O Si Si O Si O Si O O O O O Si O O O O O O Si O O O O O O O Si O O Si O O O O O Hf O O Hf O O O O O Hf Hf Hf O Hf O O O O Hf O O O Hf O O Hf Hf O O O O O O O Hf O O O Hf Hf Hf O O O O O O O O Hf O O O Hf Hf Hf O Hf O Hf O O Hf O O O O Hf Hf Hf O O O O O Ti Ti O O Pb O Pb O O Ti O O O Pb Pb Ti O", "tags": "01011101001011010000100101111100011100000000010100001111011111011111100021121221221111222221221111221121121221112112212122112112122221121122122111111111111111111111", "positions_angstrom": [[8.918, 8.432, 8.669], [0.988, 10.456, 11.002], [9.775, 1.052, 7.435], [5.652, 0.528, 11.379], [7.503, 7.628, 10.652], [3.3, 10.063, 12.542], [4.837, 8.443, 8.267], [1.416, 6.309, 11.83], [6.283, 1.078, 8.883], [0.777, 1.049, 6.848], [6.178, 7.243, 11.425], [5.702, 6.305, 5.838], [9.985, 8.205, 10.976], [5.135, 6.617, 10.324], [7.134, 6.383, 6.711], [1.651, 10.128, 12.45], [3.78, 4.45, 5.584], [2.109, 9.531, 5.723], [1.842, 8.138, 6.564], [5.511, 2.351, 8.237], [7.991, 10.144, 10.488], [2.535, 3.349, 7.537], [4.111, 5.93, 6.234], [9.046, 3.568, 10.754], [6.579, 3.515, 8.014], [1.038, 8.676, 12.93], [0.455, 1.296, 10.258], [9.513, 6.652, 12.986], [0.243, 7.415, 12.176], [8.64, 8.667, 10.21], [4.159, 5.885, 7.858], [8.142, 3.76, 7.736], [2.794, 3.078, 9.106], [1.586, 2.488, 13.766], [1.358, 4.707, 11.359], [10.443, 1.756, 16.097], [8.94, 2.442, 7.136], [2.239, 0.499, 6.421], [9.228, 8.556, 7.078], [8.087, 7.658, 6.309], [5.133, 6.892, 8.701], [8.111, 5.044, 6.711], [3.501, 2.99, 6.273], [4.367, 2.756, 9.306], [4.866, 2.257, 6.763], [10.054, 2.268, 11.178], [2.849, 6.98, 5.915], [8.175, 4.424, 11.928], [3.508, 9.333, 8.596], [3.264, 0.193, 7.702], [6.653, 6.576, 8.253], [2.259, 8.384, 8.133], [6.762, 6.445, 12.757], [1.66, 3.684, 12.648], [5.064, 3.978, 13.399], [4.524, 9.858, 11.506], [0.204, 7.961, 6.621], [2.407, 4.332, 10.142], [7.582, 2.298, 10.866], [7.826, 6.491, 16.354], [5.353, 8.532, 12.004], [0.376, 2.714, 14.84], [8.663, 4.085, 9.247], [6.946, 0.902, 10.38], [3.69, 9.684, 10.135], [10.352, 4.631, 10.862], [8.236, 5.629, 13.042], [1.814, 1.911, 9.629], [8.829, 1.813, 16.309], [9.102, 10.183, 6.826], [2.8, 1.732, 5.49], [9.939, 0.973, 9.055], [10.202, 8.16, 24.083], [5.472, 8.561, 20.087], [4.839, 3.751, 19.19], [6.702, 2.912, 24.085], [2.469, 2.917, 19.922], [1.455, 4.205, 24.457], [3.202, 1.437, 22.696], [3.635, 5.856, 18.019], [10.2, 9.411, 22.499], [3.202, 2.911, 24.083], [5.398, 4.901, 17.46], [10.058, 9.356, 20.377], [7.964, 8.352, 19.727], [7.388, 8.052, 17.56], [8.452, 1.766, 24.51], [3.202, 6.688, 22.698], [6.703, 6.687, 22.697], [8.45, 9.455, 24.457], [8.452, 5.575, 22.985], [10.458, 5.583, 16.067], [10.203, 6.689, 22.694], [1.451, 1.764, 24.508], [0.94, 1.652, 19.295], [0.69, 2.265, 17.425], [1.086, 0.154, 20.828], [10.385, 5.618, 19.864], [3.202, 8.161, 24.085], [4.951, 1.765, 24.509], [1.626, 5.622, 20.926], [9.819, 2.957, 19.838], [10.201, 1.438, 22.697], [3.034, 2.506, 14.549], [4.356, 3.414, 16.435], [4.952, 7.015, 24.509], [7.041, 1.51, 17.166], [6.701, 9.41, 22.501], [10.201, 4.162, 22.503], [4.957, 1.221, 17.651], [6.81, 10.254, 20.025], [8.073, 3.663, 19.44], [6.703, 8.16, 24.084], [4.771, 5.964, 20.814], [0.074, 7.544, 19.728], [4.948, 4.206, 24.458], [8.448, 4.207, 24.459], [10.455, 10.276, 18.587], [6.702, 1.438, 22.698], [8.555, 0.144, 20.88], [8.454, 7.014, 24.51], [4.952, 0.324, 22.984], [7.082, 1.846, 19.282], [1.578, 8.031, 16.914], [3.202, 4.161, 22.5], [3.119, 4.841, 19.77], [6.583, 6.904, 20.438], [1.45, 0.325, 22.982], [7.146, 10.133, 18.017], [4.952, 5.575, 22.985], [4.951, 9.455, 24.458], [8.45, 0.326, 22.984], [6.701, 4.16, 22.502], [8.189, 4.771, 14.427], [4.178, 1.801, 19.42], [1.45, 9.455, 24.456], [9.14, 4.986, 18.298], [8.3, 5.462, 20.72], [3.202, 9.409, 22.5], [10.202, 2.911, 24.085], [1.744, 6.035, 16.765], [1.451, 5.575, 22.985], [1.45, 7.015, 24.51], [7.165, 3.681, 17.421], [6.018, 1.386, 15.365], [3.535, 10.396, 15.703], [5.753, 8.377, 16.514], [4.04, 4.309, 14.782], [4.262, 1.497, 15.818], [1.316, 0.971, 13.274], [5.036, 0.583, 20.749], [3.27, 8.155, 20.604], [5.305, 5.573, 15.596], [4.906, 7.552, 14.662], [0.388, 0.198, 15.834], [1.343, 5.083, 18.537], [0.203, 9.331, 16.986], [9.139, 8.629, 16.764], [6.512, 6.302, 18.573], [2.687, 0.685, 18.732], [3.745, 9.298, 17.55], [6.934, 2.741, 13.326], [8.768, 5.06, 16.322], [2.713, 5.588, 15.088]]}, "structure_after_r2SCAN": {"cell_angstrom": [10.5, 10.5, 30.0], "elements": "O O Si O O O O O O O Si O O O Si Si O O Si Si O O Si Si O O Si O Si Si O Si Si Si Si Si O Si Si O Si O Si O O O O O Si O O O O O O Si O O O O O O O Si O O Si O O O O O Hf O O Hf O O O O O Hf Hf Hf O Hf O O O O Hf O O O Hf O O Hf Hf O O O O O O O Hf O O O Hf Hf Hf O O O O O O O O Hf O O O Hf Hf Hf O Hf O Hf O O Hf O O O O Hf Hf Hf O O O O O Ti Ti O O Pb O Pb O O Ti O O O Pb Pb Ti O", "tags": "01011101001011010000100101111100011100000000010100001111011111011111100021121221221111222221221111221121121221112112212122112112122221121122122111111111111111111111", "positions_angstrom": [[8.918, 8.432, 8.669], [0.945, 10.523, 11.035], [9.775, 1.052, 7.435], [5.621, 0.582, 11.379], [7.403, 7.758, 10.598], [3.257, 10.171, 12.542], [4.837, 8.443, 8.267], [1.375, 6.42, 11.75], [6.283, 1.078, 8.883], [0.777, 1.049, 6.848], [6.12, 7.312, 11.406], [5.702, 6.305, 5.838], [9.918, 8.293, 11.002], [5.093, 6.64, 10.32], [7.134, 6.383, 6.711], [1.6, 10.235, 12.485], [3.78, 4.45, 5.584], [2.109, 9.531, 5.723], [1.842, 8.138, 6.564], [5.511, 2.351, 8.237], [7.994, 10.225, 10.483], [2.535, 3.349, 7.537], [4.111, 5.93, 6.234], [9.012, 3.616, 10.774], [6.579, 3.515, 8.014], [0.998, 8.766, 12.955], [0.437, 1.348, 10.256], [9.494, 6.724, 12.99], [0.209, 7.506, 12.175], [8.599, 8.737, 10.193], [4.159, 5.885, 7.858], [8.142, 3.76, 7.736], [2.794, 3.078, 9.106], [1.34, 2.668, 13.695], [1.303, 4.817, 11.268], [10.046, 2.167, 15.973], [8.94, 2.442, 7.136], [2.239, 0.499, 6.421], [9.228, 8.556, 7.078], [8.087, 7.658, 6.309], [5.133, 6.892, 8.701], [8.111, 5.044, 6.711], [3.501, 2.99, 6.273], [4.367, 2.756, 9.306], [4.866, 2.257, 6.763], [10.051, 2.339, 11.167], [2.849, 6.98, 5.915], [8.182, 4.475, 11.978], [3.508, 9.333, 8.596], [3.264, 0.193, 7.702], [6.653, 6.576, 8.253], [2.259, 8.384, 8.133], [6.736, 6.511, 12.686], [1.549, 3.815, 12.564], [4.599, 4.407, 13.328], [4.476, 9.927, 11.499], [0.204, 7.961, 6.621], [2.366, 4.368, 10.085], [7.562, 2.361, 10.874], [7.393, 6.953, 16.263], [5.271, 8.583, 12.008], [0.02, 2.947, 14.612], [8.663, 4.085, 9.247], [6.935, 0.962, 10.396], [3.659, 9.717, 10.13], [10.292, 4.733, 10.811], [8.188, 5.737, 13.033], [1.819, 1.918, 9.636], [8.44, 2.247, 16.207], [9.102, 10.183, 6.826], [2.8, 1.732, 5.49], [9.939, 0.973, 9.055], [9.735, 8.768, 24.024], [5.005, 9.109, 20.054], [4.414, 4.302, 19.15], [6.235, 3.52, 24.026], [2.021, 3.485, 19.816], [0.988, 4.814, 24.398], [2.735, 2.045, 22.636], [3.229, 6.369, 17.922], [9.733, 10.02, 22.44], [2.735, 3.519, 24.024], [4.996, 5.392, 17.397], [9.604, 9.959, 20.329], [7.484, 8.881, 19.667], [6.957, 8.531, 17.494], [7.985, 2.374, 24.45], [2.735, 7.296, 22.638], [6.236, 7.295, 22.638], [7.983, 10.063, 24.398], [7.985, 6.183, 22.925], [10.07, 6.083, 16.038], [9.736, 7.298, 22.634], [0.984, 2.372, 24.448], [0.521, 2.201, 19.174], [0.28, 2.774, 17.272], [0.628, 0.766, 20.762], [9.944, 6.226, 19.816], [2.735, 8.769, 24.025], [4.484, 2.373, 24.45], [1.18, 6.212, 20.866], [9.395, 3.473, 19.753], [9.734, 2.046, 22.638], [2.684, 2.88, 14.61], [3.902, 3.909, 16.439], [4.486, 7.623, 24.45], [6.681, 2.023, 17.126], [6.234, 10.018, 22.442], [9.734, 4.77, 22.444], [4.588, 1.728, 17.648], [6.348, 10.793, 19.947], [7.656, 4.196, 19.406], [6.236, 8.768, 24.025], [4.296, 6.538, 20.752], [-0.384, 8.153, 19.657], [4.481, 4.814, 24.399], [7.981, 4.815, 24.4], [10.002, 10.835, 18.525], [6.235, 2.046, 22.638], [8.078, 0.689, 20.822], [7.987, 7.622, 24.45], [4.485, 0.933, 22.925], [6.694, 2.363, 19.229], [1.206, 8.531, 16.902], [2.735, 4.769, 22.44], [2.68, 5.411, 19.704], [6.121, 7.446, 20.376], [0.984, 0.933, 22.923], [6.708, 10.624, 17.93], [4.485, 6.183, 22.926], [4.484, 10.063, 24.398], [7.983, 0.934, 22.925], [6.234, 4.768, 22.442], [7.969, 4.999, 14.465], [3.73, 2.362, 19.36], [0.983, 10.064, 24.396], [8.712, 5.536, 18.27], [7.866, 6.035, 20.673], [2.735, 10.018, 22.441], [9.735, 3.519, 24.026], [1.357, 6.553, 16.704], [0.984, 6.184, 22.926], [0.984, 7.623, 24.45], [6.768, 4.176, 17.395], [5.652, 1.948, 15.334], [3.208, 10.851, 15.664], [5.302, 8.789, 16.462], [3.609, 4.743, 14.736], [3.898, 1.962, 15.846], [1.27, 1.099, 13.291], [4.589, 1.158, 20.69], [2.786, 8.767, 20.533], [4.937, 5.965, 15.497], [4.464, 7.94, 14.597], [-0.024, 0.596, 15.787], [0.905, 5.687, 18.495], [-0.213, 9.789, 16.992], [8.728, 9.078, 16.752], [6.068, 6.822, 18.52], [2.265, 1.227, 18.642], [3.367, 9.769, 17.516], [6.437, 3.108, 13.233], [8.386, 5.542, 16.303], [2.346, 6.096, 15.024]]}, "run_times": ["melt and quench of 2 cells with the learned potential PET-MAD, 64 runs (164 atoms): 3,334 to 6,077 s each on 4 vCPUs (AMD EPYC).", "r²SCAN relaxation, 127 runs (164 atoms): 115 to 1,108 s each on 16 vCPUs (AMD EPYC, Intel Xeon).", "HSE06 single point, 4 runs (164 atoms): 477 to 693 s each on 16 vCPUs (AMD EPYC)."]}